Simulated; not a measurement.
{"formula": "Gd2PuO6", "space_group": "Immm", "property": "magnetic ground state among collinear orders", "method": {"name": "r²SCAN+U (U = 1 eV on Pu)", "program": "dft", "known_error": "Our tests don't give its error for the magnetic order of a compound of Np or Pu, and it can choose the wrong order, or give one to a crystal that really has none."}, "notes": ["The moments are spins alone, and a site's is that within a sphere whose radius is about 0.4 of its atom's shortest bond.", "A label such as O1 counts that element's sites, in the structure's order.", "The values with spin–orbit coupling rest on a further run, with no atom moved and the spins started along c. All the others leave it out. A small change in an actinide's spin doesn't show that the coupling matters little.", "The moments on plutonium are the spins alone, without the orbital moment, which opposes the spin and is usually as large or larger. The real moments on plutonium, and their order, may be quite different, or they may vanish.", "The ground state's two gaps alone don't show whether spin–orbit coupling has inverted the bands.", "With spin–orbit coupling a gap in r²SCAN+U is usually too narrow, unless the bands are inverted, so it needn't be nearer the real one than the gap without."], "caution": "Some of these results are doubtful; see the notes after them.", "structure": {"cell": {"a": 3.896, "b": 5.386, "c": 11.05}, "sites": [["Gd", "4i", 0, 0, 0.3366], ["Pu", "2a", 0, 0, 0], ["O", "4h", 0, 0.271, 0.5], ["O", "8l", 0, 0.2402, 0.154]], "relaxed_in": "r²SCAN+U (U = 1 eV on Pu)", "starting_structure": "a calculated one, made by putting other elements into a structure from the Materials Project or the Crystallography Open Database and relaxing it with the learned potential PET-OMat"}, "values": {"magnetic_order": "ferromagnetic", "kind_of_order_is_decided_in_this_method": true, "net_moment_μB_per_formula_unit": 16.0, "magnetisation_T": 1.61, "site_moments_μB": {"Gd": 6.85, "Pu": 2.38, "O1": -0.07, "O2": -0.14}, "with_spin_orbit": {"sizes_of_spin_moments_μB": {"Gd": 6.82, "Pu": 2.18}, "net_spin_moment_μB_per_formula_unit": 15.86}, "without_it_on_the_same_k_points": {"sizes_of_spin_moments_μB": {"Gd": 6.85, "Pu": 2.38}, "net_spin_moment_μB_per_formula_unit": 16.0}, "list_of_orders": [{"order": "parallel spins", "energy_meV_per_magnetic_atom": 0}, {"order": "spins opposed in none of the Pu–Pu pairs at 3.90 Å, all at 5.39 Å, half at 6.45 Å, all of the Gd–Gd pairs at 3.61 Å and none of the Gd–Pu pairs at 3.72 Å", "energy_meV_per_magnetic_atom": 2.9}, {"order": "spins opposed in none of the Pu–Pu pairs at 3.90 Å, all at 5.39 Å, half at 6.45 Å, none of the Gd–Gd pairs at 3.61 Å and none of the Gd–Pu pairs at 3.72 Å", "energy_meV_per_magnetic_atom": 3.5}, {"order": "spins opposed in all of the Pu–Pu pairs at 3.90 Å, all at 5.39 Å, half at 6.45 Å, none of the Gd–Gd pairs at 3.61 Å and none of the Gd–Pu pairs at 3.72 Å", "energy_meV_per_magnetic_atom": 8.3}, {"order": "Gd opposed to Pu (spins opposed in none of the Pu–Pu pairs at 3.90 Å, none at 5.39 Å, none at 6.45 Å, none of the Gd–Gd pairs at 3.61 Å and all of the Gd–Pu pairs at 3.72 Å)", "energy_meV_per_magnetic_atom": 14.8}]}, "ground_state": {"method": "r²SCAN+U", "program": "dft", "energy_above_hull_meV_per_atom": 52}, "notes_on_the_results": {"notes": ["By their coarse meshes of k-points, the list's energies can be several meV off.", "Another structure of this formula, one built by analogy with a form of Ce₂ThO₆, in space group P-3m1, lies 21 meV per atom below the crystal.", "This is the lowest state found from 12 collinear starts. The list's distances and energies, per Gd or Pu atom, are from rougher runs with fewer k-points, on the structure relaxed from parallel spins. With the two compared states relaxed and with the full k-points, the best other state lies 2.8 meV per Gd or Pu atom higher. The gap depends on the magnetic order: on the k-points of the final runs in r²SCAN+U, an order with opposed spins at +2.8 meV per Gd or Pu atom has a gap about 0.5 eV wider than the given order's. The list leaves out further states, from +5.8 up.", "The electrons with a U may settle in several states, and this is the lowest that a search found in this cell."]}}